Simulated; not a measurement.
{"material": "P6₃/mmc Tm(0001) on Pm-3m LaSn₃(111)", "family": "joints between two conductors", "design": {"substrate": "LaSn3", "film": "Tm", "fit": 1}, "method": "One abrupt interface between two stoichiometric slabs in vacuum, at 0 K, with the film strained to the substrate. Indices are on the axes of each space group's standard setting. Each crystal was relaxed beforehand in r²SCAN+rVV10 in VASP. The learned potential PET-MAD ranked its faces and endings, and with D3 chose the arrangement, and but for magnetic metals and some other magnets set the film's thinning and inner displacements and each slab's far face, which DFT holds as they are. r²SCAN+rVV10 in our DFT code (PAW, 480 eV, dipole correction) relaxed up to 6 Å on each side of the interface, and the same atoms of each slab alone, for up to three pairs of endings. The values are those of the pair with the highest work of separation less the cost of its two cuts, which is the potential's less what the bare slabs gain in DFT.", "check_against_measurements": {"summary": "The works were compared with published values for 30 pairs. The 6 pairs of solid elements, whose values rest on estimated surface energies, were 0.27 J/m² off (root mean square), but the 24 of a metal on a carbide, nitride or boride, mostly measured as liquid drops and then raised by 28% (the median by which the solid metals' calculated surface energies exceed their liquids' measured surface tensions), were 1.3 J/m² too high on average, and their differences hardly beat predicting none (1.15 against 1.26 J/m²). The work functions of 41 faces, nearly all of elements, were 0.31 eV off, and 0.11 eV too low on average. Works between other compounds, and the distance, are unchecked. About a fifth of the library was added after this comparison: most of its magnets, ordered alloys and semimetals, every crystal of over 24 atoms, and those with Pr, Nd or a noble gas.", "properties": {"work of separation": {"bar": "missed, with an error in a change of 1.18 J/m², against a bar of 0.45 and 1.44 for predicting no change", "least_change_taken_as_resolved": "1.45 J/m²"}, "contact potential": {"bar": "missed, with an error in a change of 0.41 eV, against a bar of 0.30 and 0.82 for predicting no change", "least_change_taken_as_resolved": "0.45 eV"}}}, "known_limit": "Where our DFT code holds a lanthanide's 4f shell in the core, it uses pslibrary's PAW files with an added f projector. That projector was set by agreement with VASP, so a repeat in VASP isn't wholly independent.", "warnings": ["The 4f electrons of Tm are held in the core, as for a trivalent atom, by pslibrary's PAW files with an added f projector that was set by agreement with VASP.", "Nothing tests how far the two crystals would react in time, or whether this interface could be grown. Other faces, endings or oxygen contents can give very different values."], "substrate": {"formula": "LaSn3", "space_group": "Pm-3m", "lattice_lengths_A": [4.781, 4.781, 4.781], "face": "(111)", "cells_in_the_ending": 1, "outer_planes_before_relaxing": "LaSn₃, LaSn₃ at 2.8 Å", "on_the_relaxed_bare_face": "each element's outermost atom lies at a depth of 0.0 Å for Sn and 0.2 Å for La", "bare_work_function_eV": 3.72}, "film": {"formula": "Tm", "space_group": "P6_3/mmc", "lattice_lengths_A": [3.548, 3.548, 5.491], "face": "(0001)", "cells_in_the_ending": 1, "outer_planes_before_relaxing": "Tm, Tm at 2.7 Å", "note": "The lattice lengths are the unstrained crystal's, and the bare levels the strained film's.", "bare_work_function_eV": 3.65}, "fit": "4 cells of Tm(0001) on 1 of LaSn₃(111), with [1-210] along [10-1], in 39.6 Å² and 40 atoms; the film is strained by −4.7% and −4.7% in the plane and +4.2% along its normal", "values": {"work_of_separation_J_per_m2": 2.53, "shortest_distance_across_A": 3.11, "contact_potential_eV": -0.06}, "standard_errors": {}, "definitions": {"work_of_separation_J_per_m2": "The energy to part the interface into two relaxed slabs, with the film still strained.", "shortest_distance_across_A": "The shortest distance between an atom of the substrate and one of the film.", "contact_potential_eV": "The film's work function less the substrate's, on the bare faces that join."}, "search": ["the learned potential PET-MAD, with D3's dispersion, relaxed 32 placings, and has a work of separation of 2.50 J/m² for this one", "LaSn₃ ends, before relaxing and in one cell of its face, in LaSn₃, LaSn₃ at 2.8 Å", "Tm ends, before relaxing and in one cell of its face, in Tm, Tm at 2.7 Å", "the potential has no spin, and was given Y in place of Tm"], "other_endings": [], "bonding": "shortest distance across 3.11 Å (Tm–Sn, the film's atom first); contacts within 1.17 times their covalent radii and 0.7 Å of both atoms' shortest: Tm–Sn 22.7 per nm² at 3.11–3.26 Å, Tm–La 7.6 per nm² at 3.73–3.75 Å", "structure": {"cell_A": [[6.762, 0.0, 0.0], [-3.381, 5.856, 0.0], [0.0, 0.0, 40.32]], "symbols": "La Sn Sn Sn La Sn Sn Sn La Sn Sn Sn La Sn Sn Sn La Sn Sn Sn Tm Tm Tm Tm Tm Tm Tm Tm Tm Tm Tm Tm Tm Tm Tm Tm Tm Tm Tm Tm", "substrate_atoms": 20, "positions_from_the_learned_potential_A": [[-0.0, 3.91, 7.5], [4.91, 1.07, 7.32], [3.38, 3.72, 7.32], [1.84, 1.07, 7.32], [3.37, 5.86, 10.13], [1.75, 2.89, 10.05], [3.38, 0.09, 10.04], [5.0, 2.89, 10.04], [3.38, 1.95, 12.8], [-1.69, 4.88, 12.8], [0.0, 1.95, 12.8], [1.69, 4.88, 12.8], [0.0, 3.91, 15.58], [5.03, 1.0, 15.47], [3.38, 3.86, 15.47], [1.73, 1.0, 15.47], [0.0, 0.0, 17.98], [1.55, 3.01, 18.48], [0.0, 5.69, 18.48], [-1.56, 3.0, 18.48], [3.38, 1.94, 33.0], [3.38, 3.9, 30.1], [3.38, 1.95, 27.1], [3.38, 3.89, 24.07], [3.38, 1.95, 20.85], [-1.69, 4.87, 33.0], [1.69, 0.97, 30.1], [-1.69, 4.88, 27.1], [1.69, 0.98, 24.08], [-1.66, 4.87, 21.19], [0.0, 1.94, 33.0], [-0.0, 3.9, 30.1], [-0.0, 1.95, 27.1], [-0.0, 3.9, 24.16], [-0.01, 1.98, 21.2], [1.69, 4.87, 33.0], [5.07, 0.97, 30.1], [1.69, 4.88, 27.1], [5.05, 0.98, 24.08], [1.67, 4.86, 21.2]], "relaxed_positions_A": [[-0.0, 3.91, 7.5], [4.91, 1.07, 7.32], [3.38, 3.72, 7.32], [1.84, 1.07, 7.32], [3.37, 5.86, 10.13], [1.75, 2.89, 10.05], [3.38, 0.09, 10.04], [5.0, 2.89, 10.04], [3.38, 1.95, 12.8], [-1.69, 4.88, 12.8], [0.0, 1.95, 12.8], [1.69, 4.88, 12.8], [-0.02, 3.91, 15.58], [5.04, 0.99, 15.53], [3.37, 3.89, 15.5], [1.69, 0.99, 15.5], [0.01, -0.01, 18.08], [1.56, 3.0, 18.59], [0.01, 5.69, 18.58], [-1.54, 3.0, 18.58], [3.38, 1.95, 32.71], [3.38, 3.9, 29.8], [3.38, 1.95, 26.8], [3.37, 3.9, 23.99], [3.38, 1.95, 20.88], [-1.69, 4.87, 32.71], [1.69, 0.98, 29.8], [-1.7, 4.88, 26.8], [1.69, 0.99, 24.0], [-1.67, 4.87, 21.24], [0.0, 1.95, 32.71], [-0.01, 3.9, 29.8], [-0.01, 1.95, 26.8], [-0.01, 3.91, 24.04], [0.0, 1.98, 21.26], [1.69, 4.87, 32.71], [5.07, 0.98, 29.8], [1.68, 4.88, 26.8], [5.05, 0.98, 23.99], [1.67, 4.87, 21.25]], "largest_force_eV_per_A": 0.029}, "run_times": ["structure search with the learned potential PET-MAD and D3 (40 atoms): 92 s on 16 vCPUs (AMD EPYC).", "r²SCAN+rVV10 relaxation of a slab in our DFT code, 3 runs (20 to 40 atoms): 51 to 249 s each on 16 vCPUs (Intel Xeon).", "r²SCAN+rVV10 single point of a slab in our DFT code, 3 runs (20 to 40 atoms): 43 to 201 s each on 16 vCPUs (Intel Xeon)."]}